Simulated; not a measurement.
{"formula": "Tl2Ag2PuSe4", "space_group": "C2/m", "property": "Bader charges", "method": {"name": "r²SCAN+rVV10, with Bader's analysis of the density", "program": "our DFT code", "known_error": "In our tests on over 100 crystals, our DFT code's and VASP's mean charges of an element differed by 0.01 e in the median, and by about 0.3 e at most, in perchlorates, where our DFT code's match a calculation with all the electrons."}, "notes": ["Sites are numbered by element in the order of the structure's list, and are given only where an element's atoms differ by 0.05 e or more.", "A Bader charge is not an oxidation state: in a salt it's usually smaller, and in an alloy it also counts how the atoms share the space.", "Our own script averages the atoms' charges, and gives any maximum of the density on a bond between two like atoms of a non-metal or metalloid to those atoms.", "The values leave out spin–orbit coupling.", "The remaining notes are on the crystal's structure and ground state.", "A partly filled 5f shell has several states in r²SCAN, and a calculation can end in one that is up to 0.1 eV per atom above the lowest, with another gap and another ranking of the magnetic orders.", "r²SCAN puts the filled 5f levels of plutonium too high and the empty ones too low, so the real gap may be much wider than r²SCAN's.", "The ground state's band edges weren't searched for again with spin–orbit coupling, so its gap with that may be too wide. The ground state's two gaps alone don't show whether spin–orbit coupling has inverted the bands.", "With spin–orbit coupling a gap in r²SCAN+rVV10 is usually too narrow, unless the bands are inverted, so it needn't be nearer the real one than the gap without.", "r²SCAN+rVV10 can choose the wrong magnetic order, or give one to a crystal that really has none."], "caution": "The crystal's structure or ground state is in some doubt; see the notes after the results.", "structure": {"cell": {"a": 15.292, "b": 4.209, "c": 7.825, "beta": 111.23}, "sites": [["Tl", "4i", 0.1348, 0, 0.5733], ["Ag", "4i", 0.3182, 0, 0.0184], ["Pu", "2a", 0, 0, 0], ["Se", "4i", 0.1966, 0, 0.2061], ["Se", "4i", 0.4928, 0, 0.243]], "relaxed_in": "r²SCAN+rVV10", "starting_structure": "a calculated one from the Alexandria database"}, "values": {"mean_charges_e": {"Tl": 0.57, "Ag": 0.23, "Pu": 1.77, "Se": -0.85}, "charges_of_unlike_sites_e": {"Se1": -0.78, "Se2": -0.92}, "mean_basin_volumes_Å3": {"Tl": 29.7, "Ag": 19.1, "Pu": 19.9, "Se": 29.3}}, "ground_state": {"method": "r²SCAN+rVV10", "program": "our DFT code", "energy_above_hull_meV_per_atom": 0, "magnetic_order": "antiferromagnetic"}, "notes_on_the_results": {"notes": ["The remaining notes are on the crystal's structure and ground state.", "The ground state's moments on plutonium are the spins alone, without the orbital moments that spin–orbit coupling brings. The real moments on plutonium, and their order, may be quite different, or they may vanish.", "Against the structure on which the magnetic orders were first compared, the lowest one's relaxation strains the crystal by up to 1.9% and shifts atoms by up to 0.05 Å."]}, "run_times": {"this_property": ["Our DFT code, r²SCAN+rVV10 single point with Bader charges (18 atoms, 96 k-points, spin-polarised): 4.7 min on 16 vCPUs (Intel Xeon)."]}}